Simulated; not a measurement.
{"fragment": "CH3NC(CH3)NCH2", "formula": "C4H8N2", "face": "Co(0001)", "about": "Part of a network of reactions for the thermal atomic layer deposition of Co on itself. The slab was cut from the crystal at rev-vdW-DF2's lattice (a = 2.478, c = 4.003 Å), and is 6.0 Å thick, with its lowest 50% of atoms held. It's a magnet in rev-vdW-DF2, with up to 1.7 μB on an atom, and the learned potentials that proposed its structures take no spin. In rev-vdW-DF2's tests of this slab with Cl, CO and an adatom, a finer k-mesh than the energies' moved an energy of adsorption by up to 0.02 eV (1.2%), a wider cell (where the site was the same) by 0.01 eV (0.7%), and more held layers by 0.02 eV (0.9%), where the percentages are of those energies' mean size. r²SCAN+rVV10 makes the clean slab a stronger magnet than rev-vdW-DF2 does (1.80 μB an atom against 1.67), and can stand apart on it: counted from CH₄ and H₂, it puts a C atom 0.67 eV higher, against at most 0.13 on the pure metals without spin.", "method": "Plane-wave PAW DFT. rev-vdW-DF2 made the structures and vibrations, from starts that learned potentials proposed, and r²SCAN+rVV10, optB88-vdW and RPBE are single points on those structures. optB88-vdW is close kin to rev-vdW-DF2, so their agreement shows little, and RPBE has no dispersion, so it binds large fragments too weakly. A star marks what is adsorbed. Each fragment is alone in its cell on a clean face, where a film that grows is crowded and rough. Energies are electronic, with no zero-point energy unless they say so. The slab is Co64, with its lowest 32 atoms held, in a cell of 0.85 nm² by 25 Å, with a dipole correction. Its k-mesh is 2×2 shifted for structures and 3×3 shifted for energies, which are extrapolated from a Gaussian smearing of 0.2 eV. Each energy had a search for lower electronic states. rev-vdW-DF2's also tested for a magnet, and the other methods have spin only where it found one. Free molecules and solids were relaxed in rev-vdW-DF2 too, in cells and meshes of their own, and each method has one cutoff for them and the slab. Atoms count as bonded within 1.22 times the sum of their covalent radii plus 0.1 Å, and hollows of different stacking aren't told apart. Wavenumbers are with the slab held still, so by the reduced mass the stretch of a bond to one of its atoms is too low, by up to about half where that atom is much the lighter.", "search": "The learned potential PET-MAD relaxed 112 starts, which were made by docking it at random sites. It then tried 96 changes to the lowest. Another learned potential relaxed 144 more starts. DFT relaxed 5 of the proposed structures.", "known_errors": ["Against 9 binding energies of H, O and small molecules on Ru, Rh and Ir, derived from measurements, the mean absolute error was 0.33 eV (29% of the mean size) in rev-vdW-DF2, 0.49 (43%) in r²SCAN+rVV10, 0.33 (29%) in optB88-vdW and 0.29 (25%) in RPBE. In rev-vdW-DF2, all of them were too strong. RPBE's error is mostly that of NH₃ and two alkanes, which it binds too weakly or not at all. In rev-vdW-DF2, 7 differences between them of over 0.2 eV (0.61 on average) were 25% off, and 100% had the right sign. So rev-vdW-DF2 missed our pass mark (0.2 eV and 25%, with differences under 50% off and 85% right in sign). Trends between faces are barely tested. No measured case had a halogen, a precursor or a large ligand, or was on Mo or a compound.", "A random 75 early fragments were searched again, about three times as hard and from another seed. In rev-vdW-DF2 that found a state over 0.1 eV lower (3% of a mean formation energy) in 6 of them, by at most 0.8 eV. The larger ones among them had had about 50 to 65 starts on PET-MAD, where later ones have 112."], "first_starts_that_became_something_else_on_PET-MAD": {"CH3NC(CH2)NCH2* + H*": 2, "CH3NC(CH3)NCH* + H*": 1}, "adsorption_energy_eV": {"reaction": "CH3NC(CH3)NCH2(g) → CH3NC(CH3)NCH2*", "rev-vdW-DF2": -2.52, "r²SCAN+rVV10": -2.63, "optB88-vdW": -2.5, "RPBE": -0.88, "range": "1.75 eV, 82% of their mean size (0.13 eV without RPBE)", "signs": "agree"}, "formation_energy_eV": {"reaction": "4 CH4(g) + 2 NH3(g) → CH3NC(CH3)NCH2* + 7 H2(g)", "rev-vdW-DF2": 3.62, "r²SCAN+rVV10": 4.29, "optB88-vdW": 3.53, "RPBE": 5.9, "range": "2.37 eV, 55% of their mean size (0.76 eV without RPBE)", "signs": "agree"}, "desorption": {"about": "Whole, by detailed balance with an ideal gas, assuming that every collision sticks with no barrier, on 15 sites a nm². It may react sooner. The adsorbate's atoms vibrate harmonically on a rigid slab, with imaginary modes and those under 50 cm⁻¹ raised to that, which understates the entropy of what is loosely bound.", "°C": [200, 300, 400], "rev-vdW-DF2_zero_point_change_on_adsorbing_eV": 0.03, "free_energy_of_adsorption_at_10_Pa_eV": {"rev-vdW-DF2": [-1.08, -0.79, -0.5], "r²SCAN+rVV10": [-1.19, -0.9, -0.61], "optB88-vdW": [-1.06, -0.77, -0.48], "RPBE": [0.56, 0.85, 1.14]}, "log10_rate_constant_per_s": {"rev-vdW-DF2": [-7.5, -3.0, 0.2], "r²SCAN+rVV10": [-8.8, -4.0, -0.7], "optB88-vdW": [-7.4, -2.9, 0.3], "RPBE": [9.9, 11.4, 12.4], "range": [18.7, 15.4, 13.1], "range_without_RPBE": [1.4, 1.1, 1.0]}}, "in_rev-vdW-DF2": {"bonded": "C to 1 Co; N to 2 Co; N to 1 Co", "bonds_to_the_slab_Å": {"C1–Co(s)": [1.99], "N4–Co(s)": [2.01, 2.02], "N10–Co(s)": [1.97]}, "own_bonds_Å": {"C1–N4": 1.45, "N4–C5": 1.37, "C5–C6": 1.5, "C5–N10": 1.31, "N10–C11": 1.46}, "bader_charge_e": -0.64, "bader_charges_e": {"C1": 0.15, "N4": -1.13, "C5": 1.0, "C6": 0.02, "N10": -1.13, "C11": 0.33}, "work_function_eV": {"clean": 5.21, "with_it": 3.79}, "d_band_centre_of_the_bonded_atoms_when_clean_eV": -1.39, "moment_of_the_cell_μB": {"clean": 106.89, "with_it": 105.67}, "largest_move_of_a_slab_atom_Å": 0.15, "wavenumbers_cm-1": "55 67 95 113 123 142 211 213 283 285 342 481 526 533 614 622 806 938 991 1000 1037 1074 1110 1116 1150 1309 1346 1383 1406 1418 1423 1435 1441 1508 2892 2895 2945 2952 2954 2988 3000 3057", "poses_and_their_eV_above_it_on_the_structures_mesh": [["C to 1 Co; N to 2 Co; N to 1 Co", 0.0], ["C to 1 Co; N to 2 Co; N to 1 Co", 0.02], ["C to 1 Co (×2); N to 2 Co (×2)", 0.04], ["C to 2 Co; N to 2 Co; N to 1 Co", 0.05], ["C to 2 Co; N to 2 Co (×2); C to 1 Co", 0.09]], "structure_Å": "C1 0.00 0.00 1.95; H2 0.75 0.62 2.47; H3 -0.17 -0.95 2.48; N4 -1.22 0.71 1.63; C5 -2.10 1.22 2.55; C6 -1.81 1.09 4.02; H7 -1.92 2.06 4.52; H8 -0.80 0.71 4.19; H9 -2.52 0.39 4.48; N10 -3.17 1.82 2.09; C11 -4.13 2.39 3.03; H12 -5.02 2.72 2.48; H13 -3.71 3.27 3.55; H14 -4.45 1.65 3.78; Co(s) 0.56 -0.32 0.07; Co(s) -1.99 -0.27 0.04; Co(s) -0.76 1.86 0.04; Co(s) -3.31 1.91 0.12"}, "run_times": ["a search for a fragment's poses with the learned potential PET-MAD (78 atoms): 495 s on 16 vCPUs (AMD EPYC).", "relaxations with a learned potential, and not DFT (78 atoms): 23 s on one shared H100.", "rev-vdW-DF2 relaxation of a slab, 6 runs (64 to 78 atoms): 82 to 814 s each on 16 vCPUs (AMD EPYC, Intel Xeon).", "rev-vdW-DF2 single point on a slab, with a search for lower electronic states, 4 runs (64 to 78 atoms): 125 to 431 s each on 16 vCPUs (AMD EPYC, Intel Xeon).", "r²SCAN+rVV10 single point on a slab, with a search for lower electronic states, 2 runs (64 to 78 atoms): 301 to 1,037 s each on 16 vCPUs (AMD EPYC, Intel Xeon).", "optB88-vdW single point on a slab, with a search for lower electronic states, 2 runs (64 to 78 atoms): 136 to 211 s each on 16 vCPUs (AMD EPYC, Intel Xeon).", "RPBE single point on a slab, with a search for lower electronic states, 2 runs (64 to 78 atoms): 103 to 156 s each on 16 vCPUs (AMD EPYC).", "rev-vdW-DF2 force constants of an adsorbate by finite differences in the DFT code, 3 runs (78 atoms): 493 to 787 s each on 16 vCPUs (AMD EPYC, Intel Xeon)."]}